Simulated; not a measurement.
{"formula": "KNaCu2Se2", "space_group": "P-3m1", "property": "Bader charges", "method": {"name": "r²SCAN, with Bader's analysis of the density", "program": "our DFT code", "known_error": "In our tests on over 100 crystals, our DFT code's and VASP's mean charges of an element differed by 0.01 e in the median, and by about 0.3 e at most, in perchlorates, where our DFT code's match a calculation with all the electrons."}, "notes": ["A Bader charge is not an oxidation state: in a salt it's usually smaller, and in an alloy it also counts how the atoms share the space.", "Our own script averages the atoms' charges, and gives any maximum of the density on a bond between two like atoms of a non-metal or metalloid to those atoms.", "The remaining notes are on the crystal's structure and ground state.", "r²SCAN puts Cu's and Ag's filled d levels too high, so such a compound's gap is typically 0.6 to 1.1 eV too narrow, and can close."], "values": {"mean_charges_e": {"K": 0.78, "Na": 0.85, "Cu": 0.2, "Se": -1.02}, "mean_basin_volumes_Å3": {"K": 20.7, "Na": 9.3, "Cu": 18.4, "Se": 32.3}}, "structure": {"cell": {"a": 4.129, "c": 8.906}, "sites": [["K", "1a", 0, 0, 0], ["Na", "1b", 0, 0, 0.5], ["Cu", "2d", "1/3", "2/3", 0.2759], ["Se", "2d", "1/3", "2/3", 0.7287]], "relaxed_in": "r²SCAN", "starting_structure": "a calculated one from the Alexandria database"}, "ground_state": {"method": "r²SCAN", "program": "our DFT code", "energy_above_hull_meV_per_atom": 31, "magnetic_order": "none"}, "run_times": {"this_property": ["Our DFT code, r²SCAN single point with Bader charges (6 atoms, 405 k-points): 14 s on 4 vCPUs (Intel Xeon)."]}}